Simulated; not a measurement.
{"formula": "CsLi2CeBr6", "space_group": "R-3", "property": "magnetic ordering temperature, exchange couplings and magnons", "method": {"name": "r²SCAN+U (U = 1 eV on Ce) fit to collinear orders' energies, with a classical Monte Carlo", "program": "The DFT code and UppASD 6.0.2", "known_error": "Our tests had too few crystals with such spins to give its error."}, "notes": ["These values belong to the calculated collinear order, which may well not be the real one, and another order would have others.", "The couplings are from the energies of collinear orders, with the relaxed crystal held. 10 runs were made, in cells of up to 40 atoms. The k-meshes have 8 to 18 points.", "The remaining notes are on the crystal's structure and ground state.", "In our tests on UO₂, CeO₂ and CeF₃, the gap in r²SCAN+U was about 1 to 3 eV too narrow (against the measured gaps in Chen and Kaltsoyannis, J. Phys. Chem. C 126, 11426, 2022; Lukens et al., Chemical Science, 2023; and Itoh et al., Journal of Luminescence, 2009).", "r²SCAN+U can choose the wrong magnetic order, or give one to a crystal that really has none."], "caution": "The crystal's structure or ground state is in some doubt; see the notes after the results.", "values": {"curie_temperature_K": null}, "structure": {"cell": {"a": 7.099, "c": 26.252}, "sites": [["Cs", "3a", 0, 0, 0], ["Li", "6c", 0, 0, 0.1697], ["Ce", "3b", 0, 0, 0.5], ["Br", "18f", 0.0014, 0.3474, 0.4403]], "relaxed_in": "r²SCAN+U (U = 1 eV on Ce)", "starting_structure": "a calculated one from the Alexandria database"}, "ground_state": {"method": "r²SCAN+U", "program": "dft", "energy_above_hull_meV_per_atom": 32, "magnetic_order": "ferromagnetic", "kind_of_order_is_decided_in_this_method": false}, "notes_on_the_results": {"notes": ["Because of the f moments of Ce, none of the figures below is given as a value.", "They are fitted to E = −Σ J e·e over pairs of unit vectors, so a positive J favours parallel spins. There are 2 couplings, out to 9.7 Å, which take in those of longer bonds. Of the couplings, 1 is too small to tell from none, and taken as none. The fit misses the energies by 0.00 meV per spin, where those energies span 0.01 meV per spin. The spins are Ce 1.0 μB, by the orders' net moments. Spin–orbit coupling is left out, and the functional describes the f moments of Ce badly, so what follows may be far from the truth.", "No coupling reaches 0.01 meV, so its spins are as good as free, and there are no values.", "The remaining notes are on the crystal's structure and ground state.", "The magnetic order is undecided, since the lowest states are too close to rank with confidence. The spins lie 7.1 Å or more apart and hardly couple, so they would be paramagnetic at all but the lowest temperatures."]}, "run_times": {"this_property": ["r²SCAN+U single point, 8 runs (spin-polarised): from 18 s (20 atoms, 18 k-points) to 2.2 min (40 atoms, 8 k-points) on 16 vCPUs, summing to 7.3 min.", "r²SCAN+U single point, 2 runs (20 atoms, 16 k-points, spin-polarised): 91 s to 1.9 min each on 4 vCPUs (Intel Xeon).", "Together these used 2.2 vCPU-hours."]}}